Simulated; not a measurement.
{"formula": "LaFe2Ga", "space_group": "Pmma", "property": "magnetocrystalline anisotropy and orbital moments", "method": {"name": "r²SCAN with spin–orbit coupling, in the projected form, by second variation, summed by tetrahedra, without the spins' canting", "program": "dft", "known_error": "On 20 ferromagnetic metals in our tests, given their measured structures and orders, it had the measured easy direction for 16 and the anisotropy constant within a factor of two for 10, but another order can reverse its sign. r²SCAN has no unique form for spins that can tilt. On 60 random magnets with small cells, in the DFT code but with smearing, older PAW data and coarser k-meshes, the spin–orbit part in its multicollinear form, which we trust less, differed from the projected form's by a median of 21%, and had the other sign for 6."}, "notes": ["The anisotropy field is 2K/M, the magnetic hardness is √(K/μ₀M²), and the bound on the energy product is for a coercivity as large as that field.", "The anisotropy is for 0 K, and includes the dipolar energy. We haven't tested the orbital moments against measurements.", "An element's sites are numbered as they come in the structure.", "The remaining notes are on the crystal's structure and ground state.", "r²SCAN puts the magnetic metals Cr, Fe and Co too low in energy beside many of their compounds, so one that has been made can seem unstable, most of all where that element is among its competing phases.", "r²SCAN can give a metal moments that are too large, or that the real one lacks, and can choose the wrong order."], "caution": "The crystal's structure or ground state is in some doubt; see the notes after the results.", "values": {"anisotropy_constant_MJ_per_m3": 0.52, "anisotropy_energy_meV_per_magnetic_atom": 0.12, "easy_axis": "c", "hard_axis": "b", "direction_is_clear_of_the_k_point_error": true, "anisotropy_field_T": 2.0, "magnetic_hardness_parameter": 1.23, "bound_on_the_energy_product_kJ_per_m3": 86, "spin_magnetisation_T": 0.66, "orbital_moments_μB": {"spins along c": {"La": -0.009, "Fe1": 0.052, "Fe2": 0.045, "Ga": -0.002}, "spins along a": {"La": -0.01, "Fe1": 0.048, "Fe2": 0.047, "Ga": -0.003}}}, "structure": {"cell": {"a": 5.176, "b": 4.007, "c": 7.266}, "sites": [["La", "2e", 0.25, 0, 0.3274], ["Fe", "2b", 0, 0.5, 0], ["Fe", "2e", 0.25, 0, 0.9167], ["Ga", "2f", 0.25, 0.5, 0.6988]], "relaxed_in": "r²SCAN", "starting_structure": "a calculated one from the Alexandria database"}, "ground_state": {"method": "r²SCAN", "program": "dft", "energy_above_hull_meV_per_atom": 92, "magnetic_order": "ferromagnetic", "kind_of_order_is_decided_in_this_method": false}, "notes_on_the_results": {"notes": ["Spin–orbit coupling is added to the collinear state by second variation. In r²SCAN the spin moments within atomic spheres are La −0.19, Fe1 2.55, Fe2 2.59, Ga −0.09 μB.", "The easiest direction is c. Spins along a cost 0.122 meV per magnetic atom more, and along b, the hardest, 0.364. The barrier between the first two is K = 0.52 MJ/m³, to within about 0.03 from the k-points and how they are summed.", "In meV per magnetic atom, the energy along a less that along c is made of +0.223 from spin–orbit coupling in second variation with smearing, −0.004 from removing the smearing and −0.097 from the dipolar fields between the atoms (without a sample's shape). Half the change in each element's spin–orbit energy is La +0.004, Fe +0.207, Ga +0.010. That splits what two elements cause together equally between them, and would add up to the first part if second order were exact.", "Orbital moments are means over a site's atoms, projected on orthogonalised (Löwdin) atomic orbitals, in second variation, and positive where parallel to the atom's spin.", "The dipolar part is summed over the spin density of the run without spin–orbit coupling. It leaves out each atom's field on itself, taking an atom to be all the points that lie nearest to it.", "In its projected form, r²SCAN sees the spin density only along the direction that is being tested, so a tilt of the spins away from that direction has no exchange field. Symmetry lets the spins cant when they lie along some of these directions. The projected form leaves out the energy of that canting, which can exceed the whole anisotropy, and reverse its sign.", "The finest k-mesh has 2,520 points. The directions' energies are summed on it by tetrahedra, which have no smearing but converge more slowly with the k-mesh. The density, the spin and orbital moments and the elements' shares have a Gaussian smearing of 0.1 eV. The PAW data and the cutoff, of 561 eV, are the defaults of the DFT code.", "The remaining notes are on the crystal's structure and ground state.", "The magnetic order is undecided, since the lowest states are too close to rank with confidence."]}, "run_times": {"this_property": ["r²SCAN single point (8 atoms, 315 k-points, spin-polarised): 24 s on 4 vCPUs (Intel Xeon).", "NumPy and SciPy, dipolar sum over the spin density: 3 s on 4 vCPUs (Intel Xeon).", "r²SCAN single point with force-theorem magnetic anisotropy, continued from the converged state (8 atoms, 315 k-points, 2,520-point k-mesh for the non-self-consistent bands, spin-polarised): 4.1 min on 4 vCPUs (Intel Xeon).", "Together these used 18 vCPU-minutes."]}}